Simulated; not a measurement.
{"formula": "YAuSn", "space_group": "P6_3mc", "property": "plasma frequency and Fermi velocity", "method": {"name": "r²SCAN", "program": "The DFT code and BoltzTraP2 26.3.1", "known_error": "In our tests on 28 metals, its plasma frequencies missed the measured ones by 13% in the median and were mostly too high, most of all in the magnets Fe and FeSn, at 1.7 and 2.6 times the measured."}, "notes": ["BoltzTraP2 interpolated the bands from 800 irreducible k-points. The sums over the Fermi surface are at 300 K, without spin–orbit coupling. The plasma frequency is Drude's, unscreened. All electrons are taken to have one mean free path λ, which isn't calculated. Correlations that make electrons heavier are left out.", "The remaining notes are on the crystal's structure and ground state.", "A real form can lie above another if it is made at high pressure or temperature. DFT can also misrank two forms, as r²SCAN puts rutile above anatase, and hcp Co above bcc."], "values": {"plasma_frequency_eV": 1.54, "rms_fermi_velocity_1e5_m_per_s": 4.14, "resistivity_times_mean_free_path_1e-16_ohm_m2": 116, "lowest_plasma_frequency_eV": 1.01, "highest_plasma_frequency_eV": 1.75, "resistivity_times_mean_free_path_along_best_axis_1e-16_ohm_m2": 97.2, "resistivity_times_mean_free_path_along_worst_axis_1e-16_ohm_m2": 187}, "structure": {"cell": {"a": 4.669, "c": 7.481}, "sites": [["Y", "2a", 0, 0, 0], ["Au", "2b", "1/3", "2/3", 0.1711], ["Sn", "2b", "1/3", "2/3", 0.775]], "relaxed_in": "r²SCAN", "starting_structure": "a measured one from the Crystallography Open Database"}, "ground_state": {"method": "r²SCAN", "program": "dft", "energy_above_hull_meV_per_atom": 51, "magnetic_order": "none"}, "notes_on_the_results": {"notes": ["The plasma frequency is 1.75 eV in the ab plane and 1.01 along c, with a root mean square of 1.54.", "The resistivity times λ is 97.2 × 10⁻¹⁶ Ω m² in the ab plane and 187 along c, with a harmonic mean of 116.", "The remaining notes are on the crystal's structure and ground state.", "The crystal lies 51 meV per atom above another structure of this formula, one built by analogy with a form of HoAuSn, in space group F-43m."]}, "run_times": {"this_property": ["r²SCAN single point with band energies, 2 runs (6 atoms, 486 k-points): 11 s (bands at 56 k-points) and 43 s (bands at 120 k-points) on 4 vCPUs (AMD EPYC).", "r²SCAN single point with band energies, 5 runs (6 atoms, 486 k-points): from 14 s (bands at 320 k-points) to 31 s (bands at 800 k-points) on 16 vCPUs (AMD EPYC), summing to 90 s.", "BoltzTraP2, band interpolation and Boltzmann transport, 4 runs (6 atoms, 4 bands): from 4 s (120 irreducible k-points) to 8 s (800 irreducible k-points) on 4 vCPUs (Intel Xeon), summing to 21 s.", "Together these used 29 vCPU-minutes."]}}